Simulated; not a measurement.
{"formula": "As2O3", "space_group": "C2", "property": "refractive index and optical absorption", "method": {"name": "r²SCAN+rVV10 by independent particles, moved to HSE06's gap, without excitons, local fields, phonons or spin–orbit coupling", "program": "dft", "known_error": "In our tests on 54 crystals with direct gaps over 1.2 eV, it missed the refractive index measured below the gap by 3% on average, while Abbe numbers were about a quarter too high, and absorption near the edge was often only half the measured."}, "notes": ["Local fields would lower the index and the absorption most for light polarised perpendicular to its layers. In our tests on four layered semiconductors, that index less the one within the layers was 0.2 to 0.6 too high, so a large birefringence may be half the real one, and a small one many times too small or of the wrong sign.", "The remaining notes are on the crystal's structure and ground state.", "The gap in r²SCAN+rVV10 is typically 20 to 30% too narrow, by our tests."], "values": {"refractive_index_at_long_wavelengths": 1.89, "electronic_permittivity": 3.57, "refractive_index_at_589_nm": 1.93, "refractive_index_at_589_nm_by_polarisation": {"perpendicular to the ab plane": 1.85, "along b": 1.97, "along a": 1.97}, "birefringence_at_long_wavelengths": 0.106, "birefringence_at_589_nm": 0.118, "abbe_number": 29, "onset_of_direct_absorption_at_1_per_μm_eV": 5.02, "onset_above_band_gap_eV": 0.5, "onset_of_direct_absorption_at_10_per_μm_eV": 5.11, "direct_absorption_at_589_nm_per_μm": 0, "efficiency_of_an_ideal_solar_cell_0.5_μm_thick_by_direct_absorption_percent": 0.0}, "measured": ["Measured on As2O3 (isotropic, octahedral form, Fd-3m): refractive index 1.755 (at 589 nm, made by sublimation).", "Measured on As2O3 (claudetite): refractive index 1.92 (biaxial crystal).", "Measured on As2O3 (cubic (arsenolite), Fd-3m): refractive index 1.755 (single crystal, at 589 nm).", "Measured on As2O3 (claudetite, P21/c): size of the birefringence 0.14 (greatest minus least index)."], "structure": {"cell": {"a": 8.395, "b": 4.463, "c": 5.218, "beta": 122.46}, "sites": [["As", "4c", 0.2197, 0, 0.1869], ["O", "2a", 0, 0.1994, 0], ["O", "4c", 0.1514, 0.7976, 0.8418]], "relaxed_in": "r²SCAN+rVV10", "starting_structure": "a calculated one from the Alexandria database"}, "ground_state": {"method": "r²SCAN+rVV10", "program": "dft", "energy_above_hull_meV_per_atom": 15, "magnetic_order": "none"}, "notes_on_the_results": {"notes": ["Every transition is moved up by 0.87 eV, which makes the least direct gap 5.01 eV, as in HSE06. The band gap in HSE06 is 4.52 eV, and without phonons nothing is absorbed between the two.", "The transition across r²SCAN+rVV10's least direct gap, at Γ, is allowed: its Kane energy 2|p|²/m is 1.72 eV, as a mean over polarisations.", "Some polarisation reaches 1 per μm at 5.01 eV, and at 5.23 eV all of them do, a spread of 0.22 eV. The first polarisation lies at 19° from a and the last at 55° from c, 86° apart.", "Up to 12 eV, the mean ε₂, smoothed by 0.1 eV, has peaks of 5.0 at 6.8 eV, 4.4 at 8.1 eV, 3.7 at 9.3 eV and 3.2 at 11.5 eV.", "The onsets share the error of HSE06's gap. In our tests on crystals other than halides to which it gave 4 to 6 eV, HSE06 missed 14 measured band gaps by 0.4 eV on average, nearly always too narrow, and 28 edges of absorption by as much, either way.", "The remaining notes are on the crystal's structure and ground state.", "The crystal's relaxation began in space group P1 with 5 atoms in the primitive cell, and ended within 0.03 Å of the higher symmetry of space group C2.", "The crystal lies 15 meV per atom above another structure of this formula, a measured one (COD 9009693) in space group P2_1/c."]}, "run_times": {"this_property": ["HSE06 single point with band energies (5 atoms, 80 k-points, bands at 1 k-point): 10 s on 16 vCPUs (AMD EPYC).", "r²SCAN+rVV10 single point with independent-particle optics (5 atoms, 240 k-points, 120-point k-mesh for the optics, 42 bands, k·p interpolation between the k-points): 28 s on 4 vCPUs (AMD EPYC).", "r²SCAN+rVV10 single point with independent-particle optics (5 atoms, 240 k-points, 1 k-point for the optics, 11 empty bands): 25 s on 4 vCPUs (AMD EPYC).", "Together these used 6.2 vCPU-minutes."]}}